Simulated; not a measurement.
{"formula": "ZnS", "space_group": "F-43m", "property": "the elastic constants, and the bulk, shear and Young's moduli", "method": {"name": "small strains, starting from the crystal as relaxed in revTPSS", "program": "VASP 6.6.1", "run_in": "revTPSS", "as_run": ["VASP strained the relaxed crystal, in revTPSS."], "in_general": "The cell is strained slightly along each independent direction, its atoms are relaxed, and the elastic constants are read from the stresses, in the ground state's own method and magnetic order. The moduli are Hill's means for a dense polycrystal at 0 K. They say how a perfect crystal gives at first, and nothing of when it yields or breaks. Our DFT code, VASP or ABINIT gives the forces and stresses, and our own scripts fit the constants to them. Outside our DFT code they also relax the atoms, and they correct VASP's stress for its cutoff."}, "notes": ["VASP strained the relaxed crystal, in revTPSS."], "values": {"bulk_modulus_in_GPa": 73, "shear_modulus_in_GPa": 31, "Young's_modulus_in_GPa": 82}, "structure": {"cell": {"a": 5.413}, "sites": [["Zn", "4a", 0, 0, 0], ["S", "4c", 0.25, 0.25, 0.25]], "relaxed_in": "revTPSS", "starting_structure": "a measured one from the Crystallography Open Database"}, "notes_on_the_results": {"notes": ["Elastic constants in GPa (atoms relaxed under strains of about 1%): C₁₁ = 97.5, C₁₂ = 60.0, C₄₄ = 44.4.", "A polycrystal, by Hill's mean: bulk modulus 72.5 GPa, shear modulus 31.4 GPa, Young's modulus 82.3 GPa, Poisson's ratio 0.31."]}, "run_times": {"this_calculation": ["The learned potential PET-OMat, finite-difference Hessian to precondition DFT's relaxation, 2 runs (2 atoms): 10 s each on 4 vCPUs (AMD EPYC).", "VASP, revTPSS relaxation in a fixed cell for the elastic constants, 2 runs (2 atoms, 432 k-points): 40 s (2 steps) and 56 s (3 steps) on 4 vCPUs (Intel Xeon).", "Together these used 7.7 vCPU-minutes."]}}